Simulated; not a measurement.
{"formula": "BiSbOSe2", "space_group": "P4/nmm", "property": "spin–orbit splittings at the band edges", "method": {"name": "r²SCAN with spin–orbit coupling", "program": "dft", "known_error": "In our tests on 11 semiconductors with no atom heavier than tellurium, r²SCAN's split-off energies were typically 5% under the measured ones (in Carrier and Wei, arXiv:cond-mat/0403409), while its gaps are usually too narrow, and its spin splittings have had only one test against measurement (Sakano et al., arXiv:1205.3005)."}, "notes": ["The bands, and so the gap, were made self-consistent with spin–orbit coupling, with no atom moved.", "The ground state's gap with the coupling is from another run, whose band edges were sought in another way.", "The remaining notes are on the crystal's structure and ground state.", "The ground state's two gaps alone don't show whether spin–orbit coupling has inverted the bands.", "Without spin–orbit coupling, the gap in r²SCAN+rVV10 of a compound of Pb, Bi or Po can be far wider than the real one, as it is in PbTe and Bi₂Te₃."], "structure": {"origin_choice": 2, "cell": {"a": 3.995, "c": 14.318}, "sites": [["Bi", "2c", 0.25, 0.25, 0.0866], ["Sb", "2c", 0.25, 0.25, 0.6341], ["O", "2a", 0.75, 0.25, 0], ["Se", "2c", 0.25, 0.25, 0.3907], ["Se", "2c", 0.25, 0.25, 0.8115]], "relaxed_in": "r²SCAN+rVV10", "starting_structure": "a calculated one from the Alexandria database"}, "values": {"r²SCAN_gap_without_the_coupling_eV": 0.06, "r²SCAN_gap_with_the_coupling_eV": 0.0}, "ground_state": {"method": "r²SCAN+rVV10", "program": "dft", "energy_above_hull_meV_per_atom": 56, "magnetic_order": "none"}, "notes_on_the_results": {"notes": ["With the coupling any gap is under 0.05 eV in this functional, so there are no band edges to tell of."]}, "run_times": {"this_property": ["r²SCAN single point, 2 runs (10 atoms): 8 s (36 k-points) and 14 s (196 k-points) on 4 vCPUs (AMD EPYC).", "r²SCAN single point with band energies, 6 runs (10 atoms, 128 k-points): from 10 s (bands at 6 k-points) to 21 s (bands at 57 k-points) on 4 vCPUs (AMD EPYC), summing to 1.7 min.", "r²SCAN+SOC single point with band energies (10 atoms, 64 k-points, with a search for the band edges over many further k-points): 14 s on 16 vCPUs (AMD EPYC).", "Together these used 12 vCPU-minutes."]}}